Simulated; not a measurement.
{"formula": "BaSrRhCu", "space_group": "R3m", "property": "optical response and colour of a metal", "method": {"name": "r²SCAN+rVV10", "program": "dft", "known_error": "In our tests on 21 metals, its reflectance near 633 nm missed the measured one by 4 percentage points in the median, but by 19 to 28 in copper, TiN and AuAl₂, and in an earlier test by 38 in VN."}, "notes": ["The spectrum is that of independent particles, without local fields or spin–orbit coupling. The free electrons' damping isn't calculated, but taken as 0.1 eV. The transitions between bands are smeared by 0.1 eV, and their lifetimes, which would smooth peaks and dips, are left out.", "A reflectance is a flat surface's at normal incidence, and the colour is that of its mirror reflection in daylight. They and ε are means over polarisations. The film is free-standing and has that mean ε, and the sunlight is AM1.5G. The sphere is far smaller than the wavelength, and a value for a range is a mean over photon energy.", "r²SCAN+rVV10 puts the filled d bands of Cu too high, so any transitions from them begin too low, in a true metal by some tenths of an eV. Local fields would change ε most for light polarised perpendicular to its layers.", "The lowest plasmon is taken as the first energy at which ε₁ rises through zero with an ε₂ under 2, or under 5 if that zero is sharp. The strongest peak of energy loss can lie far higher. Over 8 eV ε₁ often grazes zero, so the plasmon can be many eV wide, and another zero could have counted. Its energy hasn't been tested against measurement."], "values": {"unscreened_plasma_energy_of_free_electrons_eV": 2.01, "least_unscreened_plasma_energy_over_polarisations_eV": 1.79, "polarisation_of_plasmon_and_onset": "along c", "lowest_plasmon_eV": 8.23, "interband_onset_eV": null, "reflectance_percent": {"450 nm": 49, "550 nm": 45, "633 nm": 45, "650 nm": 44}, "permittivity_at_633_nm": {"ε1": 0.9, "ε2": 14}, "interband_ε2": {"0.5 eV": 59, "0.75 eV": 45, "1 eV": 23, "1.25 eV": 13, "1.5 eV": 11, "2 eV": 13, "3 eV": 7.3, "5 eV": 2.6}, "colour_CIELAB": {"L*": 73, "a*": 2, "b*": -3, "C*": 4}, "sunlight_absorbed_by_an_opaque_piece_percent": 50, "daylight_through_a_10_nm_film_percent": 35, "width_of_hyperbolic_range_eV": 0.0, "absorption_of_a_small_sphere_in_water_um2_per_um3": {"400 to 700 nm": 23, "700 to 1350 nm": 9.8}, "mean_interband_ε2_from_800_to_2500_nm": 29}, "structure": {"cell": {"a": 4.302, "c": 24.22}, "sites": [["Ba", "3a", 0, 0, 0], ["Sr", "3a", 0, 0, 0.1649], ["Rh", "3a", 0, 0, 0.7509], ["Cu", "3a", 0, 0, 0.4198]], "relaxed_in": "r²SCAN+rVV10", "starting_structure": "a calculated one from the Alexandria database"}, "ground_state": {"method": "r²SCAN+rVV10", "program": "dft", "energy_above_hull_meV_per_atom": 0, "magnetic_order": "none"}, "notes_on_the_results": {"notes": ["The free electrons' plasma energy is 2.01 eV (1.8 across c and 2.4 along c). The plasmon is given for light polarised along c, where the crystal conducts best. That polarisation's ε₁ first rises through zero at 0.34 eV, but with an ε₂ of 41 that is too damped to count as a plasmon. The lowest zero that is sharp, or has little loss, is the plasmon at 8.23 eV. By axis, the lowest plasmons are: 6.66 eV (a zero at 0.17 eV is too damped) across c and none under 8 eV (a zero at 0.34 eV is too damped) along c.", "Up to 8 eV, the mean ε₂ of the transitions between bands has a local peak of 61 at 0.6 eV. For light polarised along c, the ε₂ of the transitions between bands is already over 1 at 0.3 eV, the lowest energy that is looked at, so no onset is given. A clear window, in which it stays under 1 just above the plasmon, is looked for only where the plasmon lies under 5 eV.", "At 633 nm, by axis, ε is 0.32 + 16i across c and 2.1 + 8.0i along c. Depending on the polarisation, it reflects 50% across c and 34% along c, a contrast of 16 points.", "Between 0.5 and 5 eV, a small sphere of it in water absorbs with its most prominent peak at 4.68 eV, where its cross-section for each volume is 135 μm² per μm³ and ε is −2.3 + 2.3i for the polarisation that absorbs most. The sphere's plasmon needs ε₁ near −3.5 and a small ε₂.", "From 2.96 eV to 4.39 eV, ε₁ is negative for one polarisation and positive for another, and that is the widest of several such stretches. But to count as hyperbolic it has to be larger in size than ε₂ in both, and no such range is 0.05 eV wide. Within that stretch it comes nearest at 3.72 eV, where ε is −3.8 + 5.7i across c and 1.8 + 5.2i along c."]}, "run_times": {"this_property": ["r²SCAN+rVV10 single point with independent-particle optics (4 atoms, 500 k-points, 51 empty bands, k·p interpolation between the k-points): 10 min on 4 vCPUs (AMD EPYC)."]}}